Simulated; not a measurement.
{"formula": "La2Zn5In", "space_group": "Cmcm", "property": "Bader charges", "method": {"name": "r²SCAN, with Bader's analysis of the density", "program": "our DFT code", "known_error": "In our tests on over 100 crystals, our DFT code's and VASP's mean charges of an element differed by 0.01 e in the median, and by about 0.3 e at most, in perchlorates, where our DFT code's match a calculation with all the electrons."}, "notes": ["Sites are numbered by element in the order of the structure's list, and are given only where an element's atoms differ by 0.05 e or more.", "A Bader charge is not an oxidation state: in a salt it's usually smaller, and in an alloy it also counts how the atoms share the space.", "Our own script averages the atoms' charges, and gives any maximum of the density on a bond between two like atoms of a non-metal or metalloid to those atoms.", "Electrons between the atoms, as in an electride, count as an atom's unless the density has a maximum there."], "values": {"mean_charges_e": {"La": 1.42, "Zn": -0.39, "In": -0.9}, "charges_of_unlike_sites_e": {"Zn1": -0.24, "Zn2": -0.42, "Zn3": -0.42}, "mean_basin_volumes_Å3": {"La": 23.8, "Zn": 19.1, "In": 30.4}}, "structure": {"cell": {"a": 4.546, "b": 16.746, "c": 9.125}, "sites": [["La", "4a", 0, 0, 0], ["La", "4c", 0, 0.2097, 0.25], ["Zn", "4c", 0, 0.399, 0.25], ["Zn", "8f", 0, 0.1836, 0.6093], ["Zn", "8f", 0, 0.3449, 0.5128], ["In", "4c", 0, 0.559, 0.25]], "relaxed_in": "r²SCAN", "starting_structure": "a calculated one from the Alexandria database"}, "ground_state": {"method": "r²SCAN", "program": "our DFT code", "energy_above_hull_meV_per_atom": 22, "magnetic_order": "none"}, "run_times": {"this_property": ["Our DFT code, r²SCAN single point with Bader charges (16 atoms, 270 k-points): 31 s on 16 vCPUs (AMD EPYC)."]}}